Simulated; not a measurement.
{"material": "amorphous SiO₂/largely crystalline HfO₂ with an oxide layer of 75% W and 25% Y", "family": "dipole layers between amorphous silica and largely crystalline hafnia", "design": {"dopant": "Y", "codopant": "W", "share": 75}, "added_cations_1e14_per_cm2": {"W": 5.44, "Y": 1.81}, "method": "Learned potentials made this structure. NEP89 quenched the two films, and PET-MAD relaxed them, and then, with every mass set to 25 u, melted the middle of the stack at 5000 K, held it at 3200 K for 4.5 ps, cooled it to 1400 K in 9 ps and then to 100 K, and relaxed it. r²SCAN at 500 eV (PAW, Γ point, dipole correction) then relaxed it for up to 12 steps, towards 0.12 eV/Å. Atoms tagged 0 stayed where the potentials put them, and those tagged 2 moved as one body. The undoped stacks' and crystalline oxides' values were calculated beforehand in the DFT code, with the same PAW files. A threshold shift is the vacuum step of a blank, which is the same stack with a layer of HfO₂, less this stack's.", "check_against_measurements": "This method missed its check: for six elements, differences between mean shifts were 0.32 V off, where 0.25 was allowed and predicting no change gives 0.44. That supports a large change's direction, and not its size. The other quantities are unchecked. No measured shift was compared for W. Measured with Y alone, in other stacks: −0.14 V for 0.1 nm of its oxide, and −0.22 V for 0.7 nm (Zheng et al., IEEE Transactions on Electron Devices, 2022).", "limits": "There is no silicon channel, gate metal or fixed charge, and the layer was put at the interface by hand. The potentials have no explicit long-range electrostatics. PET-MAD's energies favour large dipoles more than r²SCAN's do, so it probably exaggerates differences between layers. The slab's free faces can set its gap. The melt's height is fixed by an assumed volume for each oxide, which the added thickness mostly repeats.", "note": "This is one small glass. Its step scatters from glass to glass by 0.6 to 1.2 V, depending on the layer, so only the mean of many is a prediction. A state's shares are as the DFT code divides it among the atoms, and another division would give other shares.", "zero_of_the_shifts": "The blank only adds HfO₂ to HfO₂, which should shift nothing, yet its vacuum step lies 0.26 ± 0.05 V from that of the stack with no layer, for an unknown cause. So the zero of these shifts is unsure by about that much, and those from the blank were mostly more negative than the measured ones. This layer's mean shift is negative from the blank and positive from the stack with no layer, so the calculation doesn't show which way it moves a threshold.", "threshold_shift_of_all_cells_V": {"mean": -0.235, "standard_error": 0.076, "cells": 127, "mean_from_the_stack_with_no_layer": 0.027}, "r2SCAN": {"vacuum_step_hafnia_less_silica_eV": -1.74, "slab_gap_eV": 3.083, "highest_filled_state_shares": {"O": 0.95, "Si": 0.0, "Hf": 0.05, "W": 0.0, "Y": 0.0}, "lowest_empty_state_shares": {"O": 0.37, "Si": 0.01, "Hf": 0.03, "W": 0.57, "Y": 0.01}, "threshold_shift_V": 0.511, "largest_force_left_eV_per_angstrom": 0.06, "dopants": {"W": {"effective_coordination_number": 4.16, "oxygen_bond_angstrom": 1.803, "share_of_its_oxygens_on_Si": 0.15, "share_of_its_oxygens_on_Hf": 0.46}, "Y": {"effective_coordination_number": 4.94, "oxygen_bond_angstrom": 2.209, "share_of_its_oxygens_on_Si": 0.27, "share_of_its_oxygens_on_Hf": 0.27}}, "Si_O_Si_bridges": 45, "oxygens_on_one_Si": 6, "O_O_bonds": 0}, "structure_from_the_learned_potentials": {"cell_angstrom": [10.5, 10.5, 31.0], "elements": "O Si O O Si Si O O O O O Si O Si O Si O O Si O O O O Si Si O Si O Si O Si O O O Si Si O O Si O O O Si O Si O Si Si Si O O O Si Si O O O Si O O O O O O O Si O O O O O O O O O Hf Hf O O O O O O O O Hf O O O O O O O Hf O O O O O O Hf Hf O O O O Hf O Hf Hf O O O Hf Hf O O O O Hf O O O Hf O Hf O O O Hf Hf Hf O Hf O Hf O Hf Hf Hf Hf O O Hf O O W O O Y W W W O O O O O O O O O O W O O Y W O O O O O", "tags": "10000011001001100010110110111100101010111001000100110000111000100000101021221112222212211222121221111221111112211112122111212222222222111122111111111111111111111111111111111", "positions_angstrom": [[8.464, 9.317, 9.912], [5.124, 1.172, 6.514], [5.323, 3.706, 8.852], [8.865, 1.651, 6.217], [7.66, 2.62, 6.736], [10.136, 1.412, 7.187], [7.699, 1.855, 12.216], [3.573, 0.304, 10.783], [8.237, 4.099, 6.483], [4.528, 6.225, 8.858], [10.04, 9.09, 12.348], [8.641, 9.618, 8.344], [7.549, 8.554, 5.492], [4.44, 1.422, 11.518], [3.429, 2.597, 11.931], [0.167, 6.698, 8.878], [8.772, 8.165, 7.642], [3.753, 8.69, 9.319], [2.767, 9.884, 9.728], [9.89, 0.076, 8.065], [9.214, 3.637, 10.685], [5.236, 0.98, 12.861], [0.75, 8.021, 8.082], [1.409, 5.926, 13.372], [0.558, 8.258, 11.438], [2.434, 0.303, 8.378], [7.364, 8.642, 10.879], [7.713, 7.329, 11.815], [2.512, 3.782, 11.333], [3.389, 4.587, 10.286], [5.025, 7.752, 8.902], [9.002, 6.321, 5.673], [5.718, 1.834, 10.56], [10.246, 2.674, 8.215], [10.214, 3.684, 14.32], [6.013, 2.256, 9.049], [1.086, 10.458, 20.23], [3.163, 4.462, 7.454], [10.364, 2.759, 9.847], [10.5, 5.183, 13.759], [6.982, 9.785, 11.948], [3.552, 1.296, 6.134], [1.809, 5.321, 7.152], [1.37, 7.237, 12.446], [9.44, 5.14, 6.702], [1.423, 5.681, 8.705], [2.34, 0.419, 6.768], [9.137, 2.368, 11.764], [8.935, 7.883, 6.033], [7.305, 10.165, 7.619], [1.523, 9.239, 10.55], [6.708, 5.36, 14.042], [4.047, 4.688, 8.846], [1.264, 8.144, 6.532], [5.156, 1.198, 8.152], [0.493, 4.634, 6.432], [6.168, 8.085, 9.974], [6.81, 0.64, 12.814], [9.946, 1.393, 10.697], [9.471, 5.82, 8.179], [0.996, 1.225, 6.362], [10.416, 8.448, 5.629], [2.19, 4.741, 12.584], [2.024, 6.709, 6.286], [6.22, 2.295, 6.024], [6.49, 9.203, 6.571], [7.465, 2.416, 8.34], [5.609, 8.139, 7.426], [10.356, 7.197, 10.367], [2.268, 9.375, 6.245], [1.304, 3.213, 10.41], [5.518, 10.246, 5.836], [4.329, 5.031, 25.458], [10.361, 7.757, 15.111], [6.813, 10.28, 23.69], [8.288, 3.28, 25.077], [2.419, 9.56, 21.311], [0.093, 0.463, 15.571], [2.456, 6.777, 17.563], [1.563, 3.277, 23.692], [4.331, 8.529, 25.455], [6.81, 3.281, 23.695], [9.536, 3.289, 23.49], [4.331, 1.53, 25.455], [7.972, 3.802, 17.996], [5.698, 5.031, 23.985], [4.288, 10.282, 23.498], [1.271, 1.15, 17.754], [7.472, 0.333, 14.265], [1.563, 6.777, 23.694], [1.889, 1.525, 25.505], [9.583, 1.532, 25.444], [6.299, 2.28, 15.574], [0.45, 5.027, 23.977], [9.522, 1.222, 18.954], [7.143, 8.531, 25.506], [1.888, 5.025, 25.507], [7.624, 0.462, 20.579], [7.632, 3.093, 20.829], [10.358, 1.774, 21.552], [9.38, 3.653, 21.452], [0.453, 8.526, 23.974], [4.285, 6.782, 23.499], [0.88, 8.709, 17.181], [8.404, 8.466, 21.552], [0.258, 6.515, 19.619], [0.998, 1.969, 19.767], [5.178, 6.478, 19.418], [4.574, 6.587, 21.39], [0.453, 1.526, 23.974], [7.144, 1.529, 25.505], [6.521, 1.128, 17.935], [7.8, 6.621, 17.958], [5.796, 10.176, 20.948], [10.05, 10.15, 17.707], [1.889, 8.528, 25.505], [4.99, 4.643, 16.937], [6.812, 6.78, 23.695], [1.566, 10.278, 23.688], [9.68, 6.965, 21.382], [3.353, 2.301, 16.759], [5.471, 8.424, 21.861], [9.582, 5.032, 25.451], [4.326, 3.232, 21.342], [9.583, 8.528, 25.446], [8.289, 6.778, 25.078], [4.283, 3.285, 23.5], [9.536, 6.781, 23.489], [7.141, 5.03, 25.508], [3.034, 3.276, 25.084], [8.29, 10.278, 25.075], [5.7, 1.529, 23.983], [9.539, 10.281, 23.489], [3.036, 10.276, 25.081], [4.943, 3.044, 19.303], [7.745, 2.104, 19.165], [0.524, 8.57, 21.867], [9.218, 5.263, 18.653], [3.035, 6.776, 25.084], [5.701, 8.53, 23.983], [9.41, 10.066, 20.957], [3.924, 10.308, 20.37], [0.171, 5.152, 21.967], [2.163, 6.19, 19.424], [9.491, 9.084, 19.234], [2.672, 0.576, 14.913], [1.02, 7.065, 16.32], [7.56, 8.057, 14.591], [5.328, 10.15, 15.94], [9.299, 9.452, 14.296], [6.225, 7.486, 18.334], [1.594, 1.456, 15.874], [6.698, 0.608, 16.154], [5.537, 4.924, 21.898], [2.468, 4.275, 18.467], [5.146, 7.568, 13.173], [8.339, 10.132, 16.604], [3.223, 5.141, 20.856], [1.084, 3.056, 15.097], [10.315, 3.673, 19.594], [2.024, 6.334, 14.869], [2.6, 2.417, 20.792], [9.002, 3.669, 15.32], [3.976, 3.547, 17.85], [6.239, 9.075, 19.159], [5.405, 1.566, 21.836], [7.072, 4.24, 15.905], [6.748, 7.033, 13.403], [10.026, 2.644, 13.084], [2.875, 7.718, 20.637], [5.421, 7.609, 16.844], [8.521, 5.543, 20.517], [10.452, 5.808, 17.036]]}, "structure_after_r2SCAN": {"cell_angstrom": [10.5, 10.5, 31.0], "elements": "O Si O O Si Si O O O O O Si O Si O Si O O Si O O O O Si Si O Si O Si O Si O O O Si Si O O Si O O O Si O Si O Si Si Si O O O Si Si O O O Si O O O O O O O Si O O O O O O O O O Hf Hf O O O O O O O O Hf O O O O O O O Hf O O O O O O Hf Hf O O O O Hf O Hf Hf O O O Hf Hf O O O O Hf O O O Hf O Hf O O O Hf Hf Hf O Hf O Hf O Hf Hf Hf Hf O O Hf O O W O O Y W W W O O O O O O O O O O W O O Y W O O O O O", "tags": "10000011001001100010110110111100101010111001000100110000111000100000101021221112222212211222121221111221111112211112122111212222222222111122111111111111111111111111111111111", "positions_angstrom": [[8.462, 9.304, 9.912], [5.124, 1.172, 6.514], [5.323, 3.706, 8.852], [8.865, 1.651, 6.217], [7.66, 2.62, 6.736], [10.136, 1.412, 7.187], [7.784, 1.633, 12.176], [3.586, 0.302, 10.77], [8.237, 4.099, 6.483], [4.528, 6.225, 8.858], [10.065, 9.043, 12.348], [8.641, 9.618, 8.344], [7.549, 8.554, 5.492], [4.488, 1.385, 11.511], [3.499, 2.573, 11.931], [0.167, 6.698, 8.878], [8.772, 8.165, 7.642], [3.753, 8.69, 9.319], [2.768, 9.879, 9.728], [9.89, 0.076, 8.065], [9.24, 3.516, 10.72], [5.283, 0.89, 12.837], [0.75, 8.021, 8.082], [1.43, 5.83, 13.376], [0.589, 8.208, 11.448], [2.434, 0.303, 8.378], [7.397, 8.544, 10.851], [7.804, 7.197, 11.711], [2.557, 3.735, 11.326], [3.398, 4.578, 10.285], [5.025, 7.752, 8.902], [9.002, 6.321, 5.673], [5.758, 1.813, 10.559], [10.246, 2.674, 8.215], [10.294, 3.51, 14.312], [6.013, 2.256, 9.049], [0.983, 10.305, 20.217], [3.163, 4.462, 7.454], [10.407, 2.708, 9.846], [10.552, 5.019, 13.762], [6.966, 9.608, 11.976], [3.552, 1.296, 6.134], [1.809, 5.321, 7.152], [1.356, 7.148, 12.454], [9.44, 5.14, 6.702], [1.423, 5.681, 8.705], [2.34, 0.419, 6.768], [9.205, 2.206, 11.749], [8.935, 7.883, 6.033], [7.305, 10.165, 7.619], [1.557, 9.203, 10.578], [6.954, 5.123, 13.903], [4.047, 4.688, 8.846], [1.264, 8.144, 6.532], [5.156, 1.198, 8.152], [0.493, 4.634, 6.432], [6.173, 8.028, 9.972], [6.84, 0.481, 12.809], [10.047, 1.302, 10.653], [9.471, 5.82, 8.179], [0.996, 1.225, 6.362], [10.416, 8.448, 5.629], [2.239, 4.677, 12.583], [2.024, 6.709, 6.286], [6.22, 2.295, 6.024], [6.49, 9.203, 6.571], [7.465, 2.416, 8.34], [5.609, 8.139, 7.426], [10.364, 7.182, 10.368], [2.268, 9.375, 6.245], [1.347, 3.168, 10.404], [5.518, 10.246, 5.836], [4.131, 4.884, 25.396], [10.422, 7.613, 15.031], [6.616, 10.133, 23.629], [8.091, 3.133, 25.016], [2.316, 9.39, 21.27], [0.098, 0.34, 15.579], [2.444, 6.699, 17.548], [1.366, 3.13, 23.63], [4.133, 8.382, 25.393], [6.613, 3.134, 23.633], [9.338, 3.142, 23.428], [4.134, 1.383, 25.393], [7.956, 3.605, 17.924], [5.501, 4.884, 23.923], [4.091, 10.135, 23.436], [1.237, 0.994, 17.759], [7.482, 0.163, 14.261], [1.366, 6.63, 23.632], [1.691, 1.378, 25.443], [9.386, 1.385, 25.382], [6.313, 2.092, 15.53], [0.252, 4.88, 23.915], [9.435, 1.079, 18.941], [6.945, 8.384, 25.444], [1.69, 4.878, 25.445], [7.502, 0.313, 20.514], [7.544, 2.943, 20.755], [10.262, 1.627, 21.53], [9.289, 3.498, 21.378], [0.255, 8.379, 23.913], [4.087, 6.635, 23.438], [0.817, 8.572, 17.148], [8.253, 8.323, 21.487], [0.168, 6.372, 19.564], [0.914, 1.804, 19.718], [5.123, 6.279, 19.371], [4.449, 6.437, 21.321], [0.256, 1.379, 23.912], [6.946, 1.382, 25.443], [6.403, 0.927, 17.904], [7.732, 6.424, 17.849], [5.68, 10.001, 20.854], [10.018, 10.004, 17.707], [1.691, 8.381, 25.444], [5.049, 4.42, 16.833], [6.615, 6.633, 23.634], [1.368, 10.131, 23.627], [9.535, 6.826, 21.299], [3.375, 2.055, 16.772], [5.309, 8.283, 21.802], [9.384, 4.885, 25.389], [4.234, 3.085, 21.279], [9.386, 8.382, 25.384], [8.092, 6.631, 25.017], [4.086, 3.138, 23.438], [9.338, 6.634, 23.428], [6.944, 4.883, 25.446], [2.836, 3.129, 25.022], [8.092, 10.132, 25.014], [5.503, 1.382, 23.922], [9.342, 10.134, 23.428], [2.838, 10.129, 25.019], [4.941, 2.907, 19.266], [7.639, 1.943, 19.108], [0.385, 8.408, 21.807], [9.176, 5.098, 18.564], [2.838, 6.629, 25.022], [5.504, 8.384, 23.921], [9.285, 9.924, 20.922], [3.799, 10.132, 20.296], [0.019, 5.023, 21.911], [2.066, 6.026, 19.36], [9.42, 8.93, 19.211], [2.659, 0.356, 14.899], [1.033, 6.935, 16.284], [7.648, 7.843, 14.532], [5.321, 9.938, 15.858], [9.335, 9.328, 14.302], [6.155, 7.282, 18.263], [1.631, 1.282, 15.872], [6.668, 0.418, 16.134], [5.406, 4.783, 21.847], [2.525, 4.18, 18.326], [5.256, 7.264, 13.15], [8.314, 9.968, 16.591], [3.114, 4.981, 20.798], [1.175, 2.882, 15.059], [10.294, 3.536, 19.538], [2.077, 6.208, 14.856], [2.523, 2.281, 20.703], [9.098, 3.461, 15.336], [4.01, 3.374, 17.779], [6.169, 8.869, 19.099], [5.266, 1.395, 21.771], [7.134, 4.039, 15.806], [6.891, 6.814, 13.312], [10.084, 2.477, 13.075], [2.756, 7.548, 20.578], [5.319, 7.411, 16.797], [8.43, 5.379, 20.403], [10.456, 5.665, 16.977]]}, "run_times": ["melt and quench of 2 cells with the learned potential PET-MAD, 64 runs (173 atoms): 2,105 to 6,368 s each on 4 vCPUs (AMD EPYC, Intel Xeon).", "r²SCAN relaxation, 128 runs (173 atoms): 142 to 796 s each on 16 vCPUs (AMD EPYC, Intel Xeon).", "HSE06 single point, 4 runs (173 atoms): 520 to 941 s each on 16 vCPUs (AMD EPYC, Intel Xeon)."]}